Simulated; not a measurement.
{"subject": "Diffusion of the N interstitial along the Σ5 (210)[001] symmetric tilt boundary of ZrN (rock salt)", "series": ["Interstitials diffusing along the Σ5 (210)[001] symmetric tilt boundary of ZrN (rock salt), in which the moving element changes", "Diffusion of the N interstitial along grain boundaries of ZrN (rock salt), in which the boundary changes"], "method": "Plane-wave PAW r²SCAN, at a cutoff of 510 eV, with no spin–orbit coupling, zero-point energy, tunnelling or entropy. The periodic cell has 144 sites and one defect, 8.6 Å from its images. Its size is fixed, as are the atoms at its second boundary, 13.4 Å away. The perfect crystal's cell has 128 sites, and meshes that are about as dense. A learned potential proposed the defect's forms and the hops between them, some of several atoms at once, within about 4.5 Å of the boundary. An optimiser of ours then relaxed on r²SCAN's forces the forms that might be lowest, and the forms and saddles of the lowest routes, aiming at 0.03 eV/Å, on 5 k-points and with a Gaussian smearing of 0.25 eV. Those runs had no spin. Hops in which atoms pass from site to site in a ring round the cell were left out. Each relaxed hop was traced from end to end, in steps that move no atom by more than about 1 Å, so a short one may have no points but its ends and its top. No frequencies were calculated. Each energy is a single point on 29 k-points, with a search for lower electronic states, extrapolated from a smearing of 0.15 eV. There the program solves a few k-points and interpolates to the rest, and the search's trials take a coarser mesh. The other methods are such single points on r²SCAN's deciding structures, on 29 k-points, scaled to their own volume of ZrN: PBEsol (480 eV, lengths × 0.9925) and RPBE (480 eV, lengths × 1.0074). Lengths, charges and moments are r²SCAN's. A route is a chain of hops that carries the defect on without end, at least partly along the named direction, and its migration barrier is its highest point over that defect's lowest form. Of the host's atoms only N was sent from site to site, so forms and routes with antisites weren't sought, though any that turned up count. They could raise or lower the barrier. The clean boundary has the crystal's composition, and a strongly bound defect may mean that a real one doesn't. Each migration barrier counts from the lowest state in its own cell, so where the boundary binds the mover it can have a higher one than the crystal and still carry more.", "known_errors": "In random cases without a gap, a second search, twice as hard and on another potential, changed the easiest direction's value by 0.03 eV on average (2% of the mean value), and by over 0.1 eV in 4 of 32, and the other direction's by 0.02 eV on average (1% of the mean value), and by over 0.1 eV in 3 of 32. In tests, mostly of metals' grain boundaries, a new search in a cell of about twice the area changed the easiest direction's value by 0.15 eV on average (8% of the mean value), and by over 0.1 eV in 7 of 12, and the other direction's by 0.13 eV on average (6% of the mean value), and by over 0.1 eV in 3 of 11. One ordered boundary or interface at 0 K isn't a real one, which is more disordered and has many routes.", "lab_check": "Too few measurements could be compared to pass or fail our migration barriers in conducting compounds. The mean error of r²SCAN was 1.56 eV for 3 loosely measured activation energies of guests in films of TiN (205% of their size, with all of ours too high). Such measurements disagree widely, and a film may have open gaps between its grains.", "clean_boundary": {"method": "r²SCAN", "crystal": "rock salt", "sigma": 5, "disorientation_deg": 36.87, "energy_J_m2": 1.931, "excess_volume_A": 1.07, "work_of_separation_J_m2": 2.58, "roomiest_hole_radius_A": 2.63, "roomiest_hole_radius_in_the_bulk_A": 1.99, "repeat_in_coincidence_cells": 1, "found_by": "A search of 1,109 trials on interatomic potentials, ranked by the learned PET-MAD, varied the grains' slide, the boundary's number of atoms and its repeat, at the crystal's composition. r²SCAN relaxed the lowest candidates, and this is the lowest of those that ended soundly, or the simplest that ties with it. Another form lies within 3% of its energy."}, "in_the_perfect_crystal": [{"defect": "the N interstitial", "searched": {"PET-MAD": {"starts": 43, "forms": 4, "paths": 472}, "r²SCAN": {"forms": 3, "paths": 12, "further_tops_looked_at": 3}}, "forms": [{"form": "A", "N_atom_farthest_off_a_site": {"neighbours_A": {"Zr": [2.0, 2.0, 2.0, 2.0], "N": [2.31, 2.31, 2.31, 2.31]}, "next_atom_beyond_those_A": 3.79, "Voronoi_volume_A3": 8.4, "from_the_nearest_N_site_A": 1.98, "Bader_charge_e": -1.48}, "host_atoms_well_off_their_sites": 1, "over_the_lowest_form_eV": {"r²SCAN": 0.0}}, {"form": "B", "N_atom_farthest_off_a_site": {"neighbours_A": {"N": [1.39]}, "next_atom_beyond_those_A": 2.08, "Voronoi_volume_A3": 9.7, "from_the_nearest_N_site_A": 0.69, "Bader_charge_e": -1.21}, "over_the_lowest_form_eV": {"r²SCAN": 0.81}}, {"form": "C", "N_atom_farthest_off_a_site": {"neighbours_A": {"N": [1.3]}, "next_atom_beyond_those_A": 1.96, "Voronoi_volume_A3": 9.6, "from_the_nearest_N_site_A": 0.65, "Bader_charge_e": -1.19}, "over_the_lowest_form_eV": {"r²SCAN": 1.1}}], "main_hops": [{"hop": 1, "between_forms": ["A", "B"], "atoms_that_move_A": [["N", 1.48]], "N_at_the_top": {"neighbours_A": {"N": [1.65]}, "next_atom_beyond_those_A": 2.01, "Voronoi_volume_A3": 8.5, "Bader_charge_e": -1.19}, "top_over_its_two_ends_eV": {"r²SCAN": [1.44, 0.63]}, "top_over_the_lowest_form_eV": {"r²SCAN": 1.44}}], "lowest_route_in_any_direction": {"hops_in_a_repeat": 2, "repeat_A": 3.24, "highest_hop": 1, "migration_barrier_eV": {"r²SCAN": 1.44, "PBEsol": 1.1, "RPBE": 1.24}}}], "at_the_boundary": [{"defect": "the N interstitial", "searched": {"PET-MAD": {"starts": 72, "forms": 21, "paths": 330}, "r²SCAN": {"forms": 7, "paths": 11, "further_tops_looked_at": 17}}, "forms": [{"form": "A", "N_atom_farthest_off_a_site": {"height_A": 0.0, "neighbours_A": {"Zr": [2.15, 2.15, 2.32, 2.32], "N": [2.61, 2.61, 2.67, 2.67]}, "next_atom_beyond_those_A": 3.56, "Voronoi_volume_A3": 15.6, "from_the_nearest_N_site_A": 2.39, "Bader_charge_e": -1.61}, "host_atoms_well_off_their_sites": 1, "over_the_lowest_form_eV": {"r²SCAN": 0.0}}, {"form": "B", "N_atom_farthest_off_a_site": {"height_A": 0.25, "neighbours_A": {"Zr": [1.99, 2.04]}, "next_atom_beyond_those_A": 2.62, "Voronoi_volume_A3": 17.3, "from_the_nearest_N_site_A": 2.49, "Bader_charge_e": -1.58, "moment_muB": 0.0}, "host_atoms_well_off_their_sites": 1, "over_the_lowest_form_eV": {"r²SCAN": 0.27}}, {"form": "C", "N_atom_farthest_off_a_site": {"height_A": 0.0, "neighbours_A": {"Zr": [2.1, 2.11]}, "next_atom_beyond_those_A": 2.64, "Voronoi_volume_A3": 15.8, "from_the_nearest_N_site_A": 2.61, "Bader_charge_e": -1.62}, "host_atoms_well_off_their_sites": 1, "over_the_lowest_form_eV": {"r²SCAN": 0.33}}, {"form": "D", "N_atom_farthest_off_a_site": {"height_A": 0.11, "neighbours_A": {"Zr": [2.08, 2.12, 2.17, 2.37], "N": [2.6, 2.62, 2.63]}, "next_atom_beyond_those_A": 3.08, "Voronoi_volume_A3": 15.3, "from_the_nearest_N_site_A": 2.11, "Bader_charge_e": -1.64}, "host_atoms_well_off_their_sites": 2, "over_the_lowest_form_eV": {"r²SCAN": 1.7}}, {"form": "E", "N_atom_farthest_off_a_site": {"height_A": 0.09, "neighbours_A": {"Zr": [2.07, 2.22, 2.23, 2.25], "N": [2.6, 2.61, 2.66]}, "next_atom_beyond_those_A": 3.73, "Voronoi_volume_A3": 15.2, "from_the_nearest_N_site_A": 2.17, "Bader_charge_e": -1.67}, "host_atoms_well_off_their_sites": 2, "over_the_lowest_form_eV": {"r²SCAN": 1.78}}, {"form": "F", "N_atom_farthest_off_a_site": {"height_A": 0.53, "neighbours_A": {"N": [1.52]}, "next_atom_beyond_those_A": 2.22, "Voronoi_volume_A3": 15.3, "from_the_nearest_N_site_A": 1.71, "Bader_charge_e": -1.09}, "host_atoms_well_off_their_sites": 1, "over_the_lowest_form_eV": {"r²SCAN": 1.94}}, {"form": "G", "N_atom_farthest_off_a_site": {"height_A": 0.74, "neighbours_A": {"N": [1.42]}, "next_atom_beyond_those_A": 2.21, "Voronoi_volume_A3": 15.6, "from_the_nearest_N_site_A": 1.16, "Bader_charge_e": -1.05}, "host_atoms_well_off_their_sites": 1, "over_the_lowest_form_eV": {"r²SCAN": 2.14}}], "main_hops": [{"hop": 1, "between_forms": ["C", "A"], "atoms_that_move_A": [["N", 2.5]], "N_at_the_top": {"height_A": 0.16, "neighbours_A": {"Zr": [2.0, 2.31]}, "next_atom_beyond_those_A": 2.65, "Voronoi_volume_A3": 16.6, "Bader_charge_e": -1.6}, "top_over_its_two_ends_eV": {"r²SCAN": [0.1, 0.42]}, "top_over_the_lowest_form_eV": {"r²SCAN": 0.42}}, {"hop": 2, "between_forms": ["A", "A"], "atoms_that_move_A": [["N", 3.4], ["N", 2.49]], "N_at_the_top": {"height_A": 0.73, "neighbours_A": {"Zr": [2.12, 2.25, 2.27, 2.41], "N": [2.6, 2.77, 2.78]}, "next_atom_beyond_those_A": 3.11, "Voronoi_volume_A3": 16.5, "Bader_charge_e": -1.7}, "top_over_its_two_ends_eV": {"r²SCAN": [1.89, 1.89]}, "top_over_the_lowest_form_eV": {"r²SCAN": 1.89}}], "lowest_route_along_[001]": {"hops_in_a_repeat": 2, "repeat_A": {"[001]": 4.59, "[1-20]": 0.0}, "highest_hop": 1, "migration_barrier_eV": {"r²SCAN": 0.42, "PBEsol": 0.48, "RPBE": 0.46}}, "lowest_route_along_[1-20]": {"hops_in_a_repeat": 1, "repeat_A": {"[001]": 2.29, "[1-20]": 5.13}, "highest_hop": 2, "migration_barrier_eV": {"r²SCAN": 1.89, "PBEsol": 1.94, "RPBE": 1.72}}}], "result": {"in the perfect crystal": {"migration_barrier_eV": {"r²SCAN": 1.44, "PBEsol": 1.1, "RPBE": 1.24}}, "along [001]": {"migration_barrier_eV": {"r²SCAN": 0.42, "PBEsol": 0.48, "RPBE": 0.46}}, "along [1-20]": {"migration_barrier_eV": {"r²SCAN": 1.89, "PBEsol": 1.94, "RPBE": 1.72}}, "segregation_energy_eV_negative_if_bound": {"r²SCAN": -3.59, "PBEsol": -3.6, "RPBE": -3.31}, "easiest_top_over_the_lowest_state_in_the_perfect_crystal_eV": {"r²SCAN": -3.17, "PBEsol": -3.12, "RPBE": -2.84}, "easiest_direction_less_the_perfect_crystal_eV": {"r²SCAN": -1.02, "PBEsol": -0.62, "RPBE": -0.78}, "agreement": "The methods agree on the sign. In r²SCAN, PBEsol and RPBE the migration barrier is lower along the boundary. They span 0.40 eV, or 39% of the largest.", "with_the_segregation_energy_counted": {"about": "That difference plus the segregation energy is the change in the activation energy of the flux that this defect carries, while it's dilute and in equilibrium with the perfect crystal. A strongly bound one soon fills its sites, and then gains less. Another defect may carry more.", "easiest_direction_less_the_perfect_crystal_eV": {"r²SCAN": -4.61, "PBEsol": -4.22, "RPBE": -4.08}, "agreement": "The methods agree on the sign. In r²SCAN, PBEsol and RPBE that flux has a lower activation energy along the boundary. They span 0.53 eV, or 11% of the largest."}, "log10_rates": {"about": "The common logarithm of (kT/h) exp(−E/kT), per second, with that migration barrier as E. The prefactor is assumed, and entropies and correlation are left out, so it may be off by a few powers of ten. It's for a defect that is already there.", "at_100_C": {"easiest direction": {"r²SCAN": 7.2, "PBEsol": 6.4, "RPBE": 6.7, "spread": 0.8}, "perfect crystal": {"r²SCAN": -6.6, "PBEsol": -2.0, "RPBE": -3.9, "spread": 4.6}}, "at_400_C": {"easiest direction": {"r²SCAN": 10.0, "PBEsol": 9.6, "RPBE": 9.7, "spread": 0.4}, "perfect crystal": {"r²SCAN": 2.4, "PBEsol": 4.9, "RPBE": 3.9, "spread": 2.5}}}}, "structures": {"of": "the N interstitial, at the boundary, relaxed in r²SCAN", "cell_A": [[6.8788, 5.1272, 0.0], [-6.8788, 5.1272, 0.0], [0.0, 0.0, 26.7479]], "boundary_at_z_A": 13.37, "symbols": "Zr Zr Zr Zr Zr Zr N N N N N N Zr Zr Zr Zr Zr Zr Zr Zr Zr Zr Zr Zr Zr Zr Zr Zr Zr Zr Zr Zr Zr Zr Zr Zr Zr Zr Zr Zr Zr Zr Zr Zr Zr Zr Zr Zr Zr Zr Zr Zr Zr Zr Zr Zr Zr Zr Zr Zr Zr Zr Zr Zr Zr Zr Zr Zr Zr Zr Zr Zr Zr Zr Zr Zr Zr Zr N N N N N N N N N N N N N N N N N N N N N N N N N N N N N N N N N N N N N N N N N N N N N N N N N N N N N N N N N N N N N N N N N N N", "lowest_form_A": [[2.29, 0.89, 1.09], [0.0, 0.89, 25.66], [0.0, 6.02, 1.09], [-2.29, 6.02, 25.66], [4.59, 6.02, 1.09], [2.29, 6.02, 25.66], [0.0, 0.93, 1.07], [2.29, 0.93, 25.68], [-2.29, 6.05, 1.07], [0.0, 6.05, 25.68], [2.29, 6.05, 1.07], [4.59, 6.05, 25.68], [2.3, 4.13, 2.18], [0.01, 2.13, 3.0], [2.31, 0.04, 4.14], [2.31, 3.05, 5.14], [0.02, 1.01, 6.16], [0.02, 4.14, 7.22], [2.33, 2.1, 8.22], [2.36, 5.11, 9.24], [0.04, 3.05, 10.35], [2.35, 1.01, 11.16], [2.3, 4.24, 12.28], [-0.04, 4.27, 14.46], [-0.12, 1.07, 15.26], [2.26, 3.0, 16.35], [-0.04, 5.1, 17.52], [-0.03, 2.09, 18.47], [2.25, 4.12, 19.54], [2.26, 1.01, 20.57], [-0.02, 3.04, 21.61], [-0.02, 0.05, 22.61], [2.28, 2.13, 23.74], [-0.01, 4.12, 24.57], [0.01, 9.25, 2.18], [-2.28, 7.25, 3.0], [0.02, 5.16, 4.14], [0.02, 8.17, 5.16], [-2.27, 6.14, 6.18], [-2.26, 9.24, 7.19], [0.04, 7.22, 8.24], [0.02, 10.21, 9.21], [-2.25, 8.17, 10.36], [0.02, 6.15, 11.17], [-0.02, 9.54, 12.37], [-2.28, 9.53, 14.38], [-2.31, 6.15, 15.57], [-0.05, 8.17, 16.39], [-2.31, 10.21, 17.54], [-2.33, 7.22, 18.51], [-0.03, 9.24, 19.56], [-0.03, 6.14, 20.57], [-2.32, 8.17, 21.59], [-2.31, 5.16, 22.61], [-0.02, 7.25, 23.75], [-2.3, 9.25, 24.57], [4.6, 9.25, 2.18], [2.3, 7.25, 3.01], [4.6, 5.17, 4.14], [4.61, 8.17, 5.14], [2.33, 6.14, 6.18], [2.34, 9.24, 7.21], [4.62, 7.21, 8.28], [4.62, 10.23, 9.23], [2.33, 8.13, 10.4], [4.7, 6.2, 11.48], [4.62, 9.39, 12.29], [2.29, 9.36, 14.47], [2.24, 6.14, 15.59], [4.55, 8.17, 16.4], [2.22, 10.24, 17.5], [2.25, 7.23, 18.53], [4.56, 9.26, 19.53], [4.56, 6.14, 20.58], [2.27, 8.17, 21.6], [2.28, 5.17, 22.61], [4.57, 7.26, 23.74], [2.29, 9.25, 24.56], [0.01, 4.13, 2.1], [2.31, 2.04, 3.08], [0.02, 0.01, 4.1], [0.02, 3.09, 5.16], [2.32, 1.03, 6.21], [2.32, 4.11, 7.17], [0.03, 2.05, 8.22], [0.04, 5.14, 9.27], [2.33, 3.11, 10.29], [-1.15, 1.04, 13.37], [0.02, 4.22, 12.3], [2.28, 4.27, 14.44], [2.24, 1.0, 15.44], [-0.04, 3.08, 16.4], [2.26, 5.13, 17.49], [2.26, 2.06, 18.5], [-0.03, 4.09, 19.58], [-0.03, 1.04, 20.52], [2.27, 3.08, 21.6], [2.28, 0.02, 22.64], [-0.01, 2.04, 23.68], [2.28, 4.13, 24.64], [-2.28, 9.26, 2.11], [0.01, 7.16, 3.08], [-2.28, 5.14, 4.1], [-2.27, 8.21, 5.14], [0.03, 6.16, 6.2], [0.04, 9.23, 7.16], [-2.26, 7.18, 8.21], [-2.26, 10.27, 9.3], [0.04, 8.26, 10.37], [-2.26, 6.15, 11.28], [-2.33, 9.17, 12.25], [0.03, 9.17, 14.5], [-0.03, 6.15, 15.47], [-2.34, 8.26, 16.38], [-0.04, 10.27, 17.45], [-0.04, 7.18, 18.54], [-2.33, 9.23, 19.59], [-2.33, 6.16, 20.54], [-0.02, 8.21, 21.61], [-0.02, 5.14, 22.64], [-2.31, 7.16, 23.66], [-0.01, 9.26, 24.64], [2.3, 9.26, 2.1], [4.6, 7.16, 3.07], [2.31, 5.14, 4.11], [2.32, 8.21, 5.15], [4.61, 6.17, 6.23], [4.62, 9.22, 7.16], [2.33, 7.19, 8.25], [2.33, 10.26, 9.26], [4.63, 8.21, 10.35], [2.34, 6.13, 11.3], [2.3, 9.4, 12.31], [4.56, 9.35, 14.45], [4.47, 6.17, 15.66], [2.25, 8.23, 16.46], [4.54, 10.26, 17.48], [4.55, 7.18, 18.53], [2.26, 9.24, 19.58], [2.27, 6.16, 20.54], [4.56, 8.22, 21.59], [4.57, 5.14, 22.65], [2.28, 7.16, 23.67], [4.57, 9.26, 24.64], [0.12, 1.04, 11.09]], "top_of_the_easiest_route_A": [[2.29, 0.89, 1.09], [0.0, 0.89, 25.66], [0.0, 6.02, 1.09], [-2.29, 6.02, 25.66], [4.59, 6.02, 1.09], [2.29, 6.02, 25.66], [0.0, 0.93, 1.07], [2.29, 0.93, 25.68], [-2.29, 6.05, 1.07], [0.0, 6.05, 25.68], [2.29, 6.05, 1.07], [4.59, 6.05, 25.68], [2.28, 4.13, 2.19], [-0.02, 2.13, 3.01], [2.26, 0.05, 4.14], [2.26, 3.06, 5.15], [-0.04, 1.03, 6.18], [-0.05, 4.14, 7.2], [2.23, 2.13, 8.25], [2.2, 5.14, 9.25], [-0.06, 3.07, 10.37], [2.21, 1.02, 11.19], [2.25, 4.31, 12.27], [0.04, 4.19, 14.47], [0.0, 1.01, 15.54], [2.37, 2.99, 16.37], [0.03, 5.05, 17.52], [0.05, 2.06, 18.49], [2.36, 4.09, 19.52], [2.34, 0.99, 20.57], [0.04, 3.03, 21.6], [0.03, 0.03, 22.6], [2.31, 2.12, 23.74], [0.02, 4.12, 24.57], [-0.01, 9.26, 2.19], [-2.31, 7.26, 3.01], [-0.03, 5.18, 4.15], [-0.04, 8.19, 5.15], [-2.34, 6.16, 6.16], [-2.34, 9.28, 7.21], [-0.06, 7.24, 8.27], [-0.07, 10.25, 9.24], [-2.38, 8.18, 10.37], [-0.17, 6.26, 11.41], [-0.08, 9.32, 12.33], [-2.24, 9.23, 14.38], [-2.11, 6.28, 15.14], [0.08, 8.13, 16.37], [-2.23, 10.21, 17.52], [-2.24, 7.17, 18.48], [0.04, 9.23, 19.53], [0.04, 6.12, 20.57], [-2.26, 8.16, 21.58], [-2.27, 5.16, 22.6], [0.02, 7.24, 23.74], [-2.28, 9.24, 24.56], [4.57, 9.26, 2.19], [2.27, 7.26, 3.01], [4.56, 5.18, 4.14], [4.55, 8.19, 5.15], [2.24, 6.16, 6.18], [2.23, 9.27, 7.22], [4.54, 7.25, 8.25], [4.54, 10.24, 9.22], [2.21, 8.17, 10.39], [4.55, 6.2, 11.19], [4.56, 9.41, 12.28], [2.33, 9.37, 14.46], [2.39, 6.1, 15.55], [4.64, 8.16, 16.38], [2.39, 10.21, 17.49], [2.35, 7.2, 18.5], [4.64, 9.2, 19.56], [4.62, 6.11, 20.56], [2.33, 8.16, 21.6], [2.32, 5.16, 22.61], [4.61, 7.25, 23.74], [2.3, 9.24, 24.57], [-0.02, 4.14, 2.11], [2.27, 2.04, 3.08], [-0.03, 0.03, 4.11], [-0.04, 3.1, 5.15], [2.25, 1.06, 6.22], [2.24, 4.12, 7.18], [-0.06, 2.08, 8.23], [-0.07, 5.18, 9.32], [2.22, 3.13, 10.32], [-0.06, 1.02, 11.3], [-0.04, 4.23, 12.3], [2.35, 4.17, 14.43], [2.37, 0.99, 15.46], [0.06, 3.08, 16.45], [2.35, 5.1, 17.46], [2.35, 2.03, 18.5], [0.05, 4.08, 19.58], [0.04, 1.01, 20.53], [2.33, 3.07, 21.59], [2.32, -0.0, 22.64], [0.02, 2.02, 23.66], [2.31, 4.13, 24.64], [-2.31, 9.26, 2.11], [-0.02, 7.17, 3.08], [-2.32, 5.15, 4.1], [-2.33, 8.23, 5.16], [-0.05, 6.18, 6.23], [-0.05, 9.24, 7.17], [-2.36, 7.21, 8.23], [-2.37, 10.3, 9.28], [-0.08, 8.24, 10.33], [-2.41, 6.13, 11.16], [-2.38, 9.47, 12.22], [0.1, 9.41, 14.48], [0.13, 6.05, 15.56], [-2.22, 8.17, 16.42], [0.06, 10.24, 17.46], [0.05, 7.16, 18.5], [-2.24, 9.18, 19.56], [-2.25, 6.14, 20.52], [0.04, 8.2, 21.59], [0.03, 5.12, 22.65], [-2.27, 7.16, 23.67], [0.01, 9.25, 24.64], [2.28, 9.26, 2.11], [4.57, 7.17, 3.08], [2.27, 5.15, 4.11], [2.26, 8.23, 5.16], [4.54, 6.18, 6.22], [4.53, 9.25, 7.16], [2.23, 7.21, 8.24], [2.23, 10.28, 9.28], [4.51, 8.28, 10.3], [2.21, 6.18, 11.29], [2.25, 9.37, 12.31], [4.63, 9.29, 14.45], [4.65, 6.1, 15.46], [2.36, 8.2, 16.42], [4.65, 10.23, 17.48], [4.64, 7.17, 18.52], [2.34, 9.2, 19.57], [2.33, 6.14, 20.53], [4.62, 8.19, 21.62], [4.61, 5.13, 22.65], [2.31, 7.15, 23.66], [4.6, 9.26, 24.64], [-1.42, 7.24, 13.53]]}, "run_times": ["search for forms and paths on the learned potential PET-MAD (145 atoms): 2,328 s on 16 vCPUs (Intel Xeon).", "r²SCAN relaxations of forms, paths and saddles in the DFT code, 34 runs (129 to 145 atoms): 236 to 4,843 s each on 8 vCPUs (AMD EPYC, AMD EPYC 9755, Intel Xeon 6975P-C).", "force constants on the learned potential PET-MAD, from which DFT's optimiser starts, 15 runs (145 atoms): 42 to 142 s each on 8 vCPUs (AMD EPYC).", "search for forms and paths on the learned potential PET-MAD, 26 runs (129 to 145 atoms): 3 to 1,671 s each on 8 vCPUs (AMD EPYC, Intel Xeon).", "r²SCAN relaxations of forms, paths and saddles in the DFT code, 11 runs (145 atoms): 16 to 44 s each on one H100.", "r²SCAN single point, with a search for lower electronic states, in the DFT code, 14 runs (129 to 145 atoms): 30 to 119 s each on one H100.", "PBEsol stresses of the perfect crystal, for its lattice, in the DFT code (2 atoms): 11 s on 16 vCPUs (Intel Xeon).", "PBEsol single point, with a search for lower electronic states, in the DFT code, 7 runs (128 to 145 atoms): 19 to 31 s each on one H100.", "RPBE stresses of the perfect crystal, for its lattice, in the DFT code (2 atoms): 7 s on 16 vCPUs (AMD EPYC).", "RPBE single point, with a search for lower electronic states, in the DFT code, 7 runs (128 to 145 atoms): 19 to 32 s each on one H100.", "r²SCAN single point, with a search for lower electronic states, in the DFT code (128 atoms): 346 s on 16 vCPUs (AMD EPYC)."]}